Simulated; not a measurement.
{"material": "amorphous Si₇₄Zr₁₆B₁₀ oxide", "nominal_atomic_percent": {"B": 3.39, "O": 66.1, "Si": 25.08, "Zr": 5.42}, "how_its_cells_were_made": "The learned potential PET-MAD-S 1.6 cooled 6 melts of about 99 atoms (starting temperature 4300 to 4500 K) at 120 K/ps, with its pressure corrected to DFT's, to 45% of their starting temperature, and then to 300 K in a few ps. VASP, in r²SCAN+rVV10 without spin, then relaxed each glass's atoms and volume at 0 K. Springs kept the hot anions from pairing. So fast a quench leaves more disorder than a real glass has, and the composition may really crystallise or unmix.", "cell": "Number 6 of 6. One cell's values scatter about the glass's.", "atoms_in_the_cell": {"B": 4, "O": 66, "Si": 25, "Zr": 5}, "structure": {"method": "A learned potential's quench, last relaxed in r²SCAN+rVV10 by our DFT code.", "cubic_cell_side_angstrom": 11.011, "positions_angstrom": {"B": [[6.45, 3.64, 0.33], [10.71, 5.86, 5.37], [0.56, 7.16, 0.27], [5.76, 7.49, 6.17]], "O": [[4.87, 5.96, 0.82], [7.13, 7.28, 2.73], [2.09, 3.68, 8.25], [2.84, 5.66, 2.39], [6.76, 7.1, 5.29], [5.72, 4.22, 10.32], [7.82, 0.46, 5.4], [2.89, 7.05, 4.72], [7.41, 4.88, 3.74], [0.94, 0.36, 0.7], [10.34, 8.34, 8.2], [6.08, 10.68, 8.33], [3.1, 2.28, 6.19], [4.2, 10.9, 6.42], [2.97, 4.85, 6.1], [10.1, 3.01, 7.96], [5.7, 8.75, 6.66], [2.77, 4.78, 10.74], [10.52, 7.95, 10.87], [1.19, 9.53, 9.48], [0.9, 3.07, 1.69], [9.54, 2.6, 10.61], [4.55, 3.68, 7.98], [1.76, 0.12, 5.57], [6.94, 6.45, 9.88], [10.23, 7.03, 5.89], [0.59, 6.59, 1.51], [8.75, 2.85, 2.69], [5.04, 5.91, 3.7], [4.58, 0.71, 10.31], [7.23, 4.45, 1.11], [4.86, 10.41, 1.96], [10.24, 10.58, 5.07], [0.56, 0.8, 3.28], [9.06, 4.97, 9.46], [4.8, 6.58, 6.48], [9.51, 10.1, 10.01], [9.7, 7.79, 2.83], [7.14, 0.05, 10.64], [5.91, 1.94, 3.38], [2.35, 0.74, 8.16], [0.39, 4.19, 10.01], [2.37, 7.16, 7.37], [6.34, 2.33, 0.59], [2.28, 9.8, 2.52], [7.02, 4.56, 7.93], [8.81, 3.3, 5.62], [3.75, 3.42, 1.54], [0.08, 2.09, 5.63], [10.9, 4.75, 6.15], [4.05, 7.99, 2.49], [3.79, 9.53, 8.58], [8.61, 9.04, 6.32], [0.03, 5.82, 4.03], [6.17, 2.67, 6.32], [3.28, 9.28, 0.14], [4.4, 6.58, 9.38], [8.11, 9.57, 3.72], [8.29, 6.82, 7.68], [2.29, 2.32, 10.58], [8.05, 9.05, 1.08], [2.87, 1.25, 2.02], [1.59, 6.97, 10.44], [9.17, 0.32, 1.33], [9.46, 5.28, 2.03], [6.52, 2.1, 8.9]], "Si": [[8.67, 10.14, 5.14], [5.49, 5.86, 10.3], [1.56, 0.16, 2.16], [6.58, 6.3, 3.89], [6.07, 0.69, 9.59], [3.22, 3.61, 7.09], [0.38, 0.67, 4.94], [10.47, 6.39, 2.63], [9.38, 7.81, 7.02], [3.58, 5.04, 1.11], [8.47, 10.37, 0.23], [8.2, 4.36, 2.39], [8.24, 8.45, 2.57], [10.22, 3.29, 6.35], [3.67, 9.34, 1.72], [6.1, 3.24, 7.83], [2.33, 2.6, 1.22], [3.66, 6.69, 3.34], [1.91, 3.78, 9.82], [2.84, 0.74, 6.61], [7.83, 5.7, 8.74], [4.95, 9.93, 7.49], [3.21, 6.44, 6.2], [9.99, 3.66, 9.45], [10.65, 9.01, 9.63]], "Zr": [[2.84, 7.8, 9.2], [10.12, 2.01, 1.38], [2.62, 10.99, 9.95], [5.09, 1.36, 1.78], [7.31, 2.25, 4.83]]}}, "density": {"method": "The volume that VASP's r²SCAN+rVV10 gave after the learned potential's quench.", "known_error": "It was 4% from the measured density (root mean square) in 45 oxide glasses and dense films.", "g_per_cm3": 2.81}, "thermal_conductivity": {"method": "Calculated by the harmonic theory of Allen and Feldman, in r²SCAN+rVV10 without spin, by our plane-wave PAW DFT code. That relaxed the cell's atoms again at its volume, to 0.003 eV/Å, and found its force constants by perturbation theory, at 500 eV and Γ. They were interpolated to 4×4×4 wavevectors, with the long-ranged forces of the Born charges. A mode's diffusivity sums its couplings to the others by the heat flux, and we gave that sum's delta function a Gaussian's standard deviation of 1.5 meV, which is four spacings of the lower half of the modes. The modes have Bose–Einstein statistics, and the structure is frozen at every temperature. Anharmonicity, the long free paths of sound waves, any electrons' heat and a film's interfaces are left out.", "known_error": "It usually reads low, and it failed its check on films. For about 55 bulk oxide glasses at room temperature, it gave a median 0.8 of the measured value, and 0.65 to 1.1 for eight in ten. About a quarter of those were measured as diffusivities, which we multiplied by our own heat capacities. For 19 oxide and nitride films the median was 0.8 too, but that range was 0.5 to 1.6, and it predicted the changes between one laboratory's films no better than assuming none. In–Zn and In–Ga–Zn oxides read 0.45 to 0.75, and no oxide of Hf or Zr could be checked. Other temperatures are nearly unchecked, and the cold values can be much lower still, as Si₃N₄'s was at 100 K.", "cautions": ["Some of these results are doubtful; see the notes after them."], "at_300_k_w_per_m_k": 0.851, "along_x_y_and_z_at_300_k_w_per_m_k": [0.797, 0.846, 0.909], "by_temperature_w_per_m_k": {"100 K": 0.448, "150 K": 0.607, "200 K": 0.715, "250 K": 0.793, "300 K": 0.851, "400 K": 0.932, "500 K": 0.984, "600 K": 1.02}, "notes_on_the_results": {"cautions": ["In this cell, some interpolated modes away from Γ are imaginary, and are left out."]}}, "dielectric_response": {"method": "Perturbation theory in r²SCAN+rVV10 by our DFT code, on a shifted 2×2×2 mesh, with the ions' part from the harmonic modes at Γ. One soft mode can dominate that part in a cell.", "known_error": "These weren't themselves checked against measurements. In 356 oxide cells both constants were a median 2% above those of a method in VASP, whose static constant erred by about 25% against measured oxides. That one was 1.6 to 1.8 times too high for five of nine films with much La or Zr, and only 0.4 to 0.6 of the four highest measured constants, those of Nb₂O₅, SrTa₂O₆, LaLuO₃ and a bismuth borate.", "electronic_dielectric_constant": 2.57, "static_dielectric_constant": 7.02, "mean_born_charges_e": {"B": 2.36, "O": -1.76, "Si": 3.38, "Zr": 4.48}}, "run_times": ["r²SCAN+rVV10 relaxation, perturbation theory with a field and Allen–Feldman sums in our DFT code (100 atoms): 467 s on 16 vCPUs (AMD EPYC)."]}